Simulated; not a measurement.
{"formula": "FeON", "space_group": "I4/mmm", "property": "orbital make-up of the electronic states", "method": {"name": "r²SCAN, with Löwdin's projections of the states", "program": "our DFT code", "known_error": "In our tests on 61 crystals, our DFT code and VASP agreed within 0.05 eV on a centre and 1 point on a share nine times in ten, but another choice of orbitals often changes a share by 10 to 60% of itself, and typically moves a centre by 0.1 eV, or by 0.3 for an early metal's d and 0.7 for a metal's p."}, "notes": ["Our DFT code projects the states on free atoms' orbitals, made orthogonal by Löwdin's method, and our own script averages over energy, so counts and shares are approximate.", "A shell's centre is the mean energy of the middle 80% of its filled states, over all its element's atoms, and its marks are the means around their 10% and 90% points. Its count includes its share of the bonds, so a formally empty shell has one too.", "What a shell has below the lowest energy that is counted, as in the 2s bands of N, O and F, is left out, so its count can be short.", "Energies are from the valence-band top, and states are counted down to −12 eV. A shell may have gaps between its marks, so its centre is a mean and needn't be a level. Weight in a distant band can pull a mark far out, and the centre too.", "The shares of the highest filled and the lowest empty state are means over any states that are degenerate with them. Those within 0.3 eV can differ, since a flatter band nearby can outweigh that state.", "The rest of the states lies in shells that aren't named, such as most elements' outer s, or in no orbital, as between the atoms. Most metals' empty p shells aren't projected on, so their neighbours' counts and shares take in part of that weight.", "The remaining notes are on the crystal's structure and ground state.", "r²SCAN can choose the wrong magnetic order, or give one to a crystal that really has none."], "caution": "The crystal's structure or ground state is in some doubt; see the notes after the results.", "values": {"filled_shells": {"Fe 3d": {"electrons_per_atom": 6.0, "centre_eV": -4.05, "lower_mark_eV": -6.9, "upper_mark_eV": -1.1}, "O 2p": {"electrons_per_atom": 5.2, "centre_eV": -4.78, "lower_mark_eV": -7.2, "upper_mark_eV": -1.8}, "N 2p": {"electrons_per_atom": 3.2, "centre_eV": -7.2, "lower_mark_eV": -9.5, "upper_mark_eV": -2.2}}, "shares_within_0.3_eV_of_the_valence_band_top_percent": {"Fe 3d": 74, "N 2p": 22, "O 2p": 3, "the rest": 1}, "shares_within_0.3_eV_of_the_conduction_band_bottom_percent": {"Fe 3d": 91, "O 2p": 5, "N 2p": 2, "the rest": 2}, "shares_of_the_highest_filled_state_percent": {"Fe 3d": 69, "N 2p": 22, "O 2p": 8, "the rest": 1}, "shares_of_the_lowest_empty_state_percent": {"Fe 3d": 90, "O 2p": 7, "N 2p": 1, "the rest": 3}}, "structure": {"cell": {"a": 2.929, "c": 14.755}, "sites": [["Fe", "4e", 0, 0, 0.1663], ["O", "4e", 0, 0, 0.3119], ["N", "4e", 0, 0, 0.0387]], "relaxed_in": "r²SCAN", "starting_structure": "a calculated one from the Alexandria database"}, "ground_state": {"method": "r²SCAN", "program": "our DFT code", "energy_above_hull_meV_per_atom": 151, "magnetic_order": "antiferromagnetic"}, "notes_on_the_results": {"notes": ["The remaining notes are on the crystal's structure and ground state.", "The crystal's relaxation began in space group Fmmm with 6 atoms in the primitive cell, and ended within 0.03 Å of the higher symmetry of space group I4/mmm.", "In its magnetic order, a distortion strains the crystal by up to 0.5% and shifts atoms by up to 0.01 Å, which is averaged out in the structure that is given.", "Without a U, the gap in r²SCAN of a compound with moments on an open d shell can be several times too narrow."]}, "run_times": {"this_property": ["Our DFT code, r²SCAN single point with density of states (12 atoms, 200 k-points, 1,520-point k-mesh for the density of states, spin-polarised): 83 s on 16 vCPUs (AMD EPYC)."]}}